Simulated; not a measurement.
{"material": "amorphous Zr₀.₉La₀.₁O₁.₉₅ on SiGe", "family": "amorphous insulators on silicon, germanium and other cubic channels", "design": {"channel": "SiGe", "host": "Zr", "guest": "La", "share": 0.1, "nitrogen": 0}, "what": "one periodic stack of amorphous Zr₀.₉La₀.₁O₁.₉₅ and SiGe(001), with two interfaces", "formula": "La4Zr35Ge44O92Si44", "method": "A stack is periodic, with two abrupt interfaces on SiGe(001), and has no native oxide, interlayer, hydrogen or fixed charge. The insulator has just enough extra anions to take the electrons of the faces' cut bonds. The channel is an unstrained, ordered cell of eight atoms, and not a random alloy. The insulator was melted and quenched between the faces by the learned potential PET-MAD, with every mass set to 25 u, under restraints that keep the channel whole, its back bonds free of anions, the anions apart and the film unpolarised. Then r²SCAN relaxed it for up to about eight steps at one k-point, with the channel's inner planes held, and lined up the two sides by the potentials at their atoms. The insulator's edges are medians over 6 cells of the glass alone, which PET-MAD quenched and r²SCAN relaxed. They are from PBE0 with 1/ε∞ of exact exchange, in one snapshot of PET-MAD's zero-point and 300 K vibrations. The channel's edges are HSE06's at r²SCAN's lattice, with the valence edge raised as spin–orbit coupling raises r²SCAN's. The code is our DFT code, but for the channel's lattice and spin–orbit shift and the glass's ε∞, which are VASP's.", "check_against_measurements": {"summary": "This method failed its check, against internal photoemission from one group on 12 channels and photoemission from seven groups on silicon. Between channels, a change in the insulator's conduction edge over the channel's valence edge was 0.68 eV off (root mean square), where 0.5 was allowed and predicting no change gives 0.70. A change of insulator was 0.69 eV off for electrons, against 0.64, and 0.87 for holes, against 0.92. Without silica, both were about twice as far off as predicting no change. Against internal photoemission, the conduction edges of insulators other than silica lay 0.5 eV too low on silicon, on average, and 0.5 eV too high on germanium. Barriers for holes were 0.7 eV too high on average, and Al₂O₃'s and HfO₂'s on silicon 0.9 to 2.3 eV too high. Nine of the alloy channels weren't compared, SiGe among them. The channel's gap, which the barrier for electrons subtracts, is unchecked, as are the density, the permittivity and the bonds.", "properties": {}}, "caveats": ["The potential feels no long-range field, and it sets where the ions near the interface end up, and so the interface's dipole. Melting eight pairs again in r²SCAN moved their mean barriers by up to 0.7 eV, and the standard errors leave that out.", "A stack has a gap if r²SCAN gives it over 0.3 eV at its one k-point. The others are averaged in, and the mean is unsound if they are the majority.", "By our own rule, a cell is partly crystallised if its cations' strongest Bragg peak is over half a perfect crystal's. Glassy ones have 0.15 to 0.4 of it, and some lie between.", "The hybrid's gaps of these glasses can miss those of real films by about 2 eV either way. Silica's is 9.9 eV against a measured 8.9 (Afanas'ev and Stesmans, 2000)."], "this_stack": {"electron_barrier_ev": 1.457, "hole_barrier_ev": 3.226, "r2scan_gap_at_one_k_point_ev": 1.083}, "mean_of_all_stacks": {"electron_barrier_ev": 1.502, "hole_barrier_ev": 3.181, "percent_with_a_gap": 100.0}, "partly_crystallised": false, "strongest_bragg_peak_of_the_cations": 0.274, "mean_atom_of_the_channel_faces": {"bonds_to_insulator_anions": 2.062, "bonds_to_insulator_cations": 0.0, "bonds_along_the_face": 0.0, "share_with_under_four_bonds": 0.0}, "largest_force_left_ev_angstrom": 0.091, "quench_ps": 13.8, "structure_from_learned_potential": {"lattice_angstrom": [[11.106, 0.0, 0.0], [0.0, 11.106, 0.0], [0.0, 0.0, 30.534]], "sites_fractional": [["Si", 0.0003, 0.966, 0.4546], ["Ge", 0.2677, 0.2535, 0.4619], ["Si", 0.0335, 0.5101, 0.4582], ["Ge", 0.2349, 0.7303, 0.4522], ["Si", 0.5369, 0.0262, 0.4472], ["Ge", 0.7354, 0.2435, 0.451], ["Si", 0.4854, 0.4623, 0.4576], ["Ge", 0.7855, 0.7647, 0.4543], ["Si", 0.129, 0.3691, 0.4125], ["Ge", 0.3828, 0.1262, 0.4088], ["Si", 0.1213, 0.8651, 0.405], ["Ge", 0.3893, 0.6174, 0.4123], ["Si", 0.6175, 0.3742, 0.4062], ["Ge", 0.8921, 0.1207, 0.4133], ["Si", 0.6354, 0.8738, 0.4088], ["Ge", 0.893, 0.6162, 0.4107], ["Si", 0.0064, 0.2497, 0.3658], ["Ge", 0.2483, 0.0011, 0.3648], ["Si", 0.0006, 0.7437, 0.3616], ["Ge", 0.2507, 0.4989, 0.3658], ["Si", 0.5004, 0.2497, 0.3617], ["Ge", 0.7552, 0.0052, 0.3645], ["Si", 0.5067, 0.749, 0.3656], ["Ge", 0.7492, 0.5037, 0.3653], ["Si", 0.1223, 0.125, 0.3183], ["Ge", 0.3778, 0.375, 0.3183], ["Si", 0.1223, 0.625, 0.3183], ["Ge", 0.3778, 0.875, 0.3183], ["Si", 0.6223, 0.125, 0.3183], ["Ge", 0.8778, 0.375, 0.3183], ["Si", 0.6223, 0.625, 0.3183], ["Ge", 0.8778, 0.875, 0.3183], ["Si", 0.0027, 0.0, 0.2728], ["Ge", 0.2472, 0.25, 0.2728], ["Si", 0.0027, 0.5, 0.2728], ["Ge", 0.2472, 0.75, 0.2728], ["Si", 0.5027, 0.0, 0.2728], ["Ge", 0.7472, 0.25, 0.2728], ["Si", 0.5027, 0.5, 0.2728], ["Ge", 0.7472, 0.75, 0.2728], ["Si", 0.1223, 0.375, 0.2273], ["Ge", 0.3778, 0.125, 0.2273], ["Si", 0.1223, 0.875, 0.2273], ["Ge", 0.3778, 0.625, 0.2273], ["Si", 0.6223, 0.375, 0.2273], ["Ge", 0.8778, 0.125, 0.2273], ["Si", 0.6223, 0.875, 0.2273], ["Ge", 0.8778, 0.625, 0.2273], ["Si", 0.0027, 0.25, 0.1819], ["Ge", 0.2472, 0.0, 0.1819], ["Si", 0.0027, 0.75, 0.1819], ["Ge", 0.2472, 0.5, 0.1819], ["Si", 0.5027, 0.25, 0.1819], ["Ge", 0.7472, 0.0, 0.1819], ["Si", 0.5027, 0.75, 0.1819], ["Ge", 0.7472, 0.5, 0.1819], ["Si", 0.1223, 0.125, 0.1364], ["Ge", 0.3778, 0.375, 0.1364], ["Si", 0.1223, 0.625, 0.1364], ["Ge", 0.3778, 0.875, 0.1364], ["Si", 0.6223, 0.125, 0.1364], ["Ge", 0.8778, 0.375, 0.1364], ["Si", 0.6223, 0.625, 0.1364], ["Ge", 0.8778, 0.875, 0.1364], ["Si", 0.0001, 0.0028, 0.0913], ["Ge", 0.2404, 0.2631, 0.0896], ["Si", 0.003, 0.5002, 0.0873], ["Ge", 0.2502, 0.7474, 0.0887], ["Si", 0.4976, 0.0023, 0.0888], ["Ge", 0.7496, 0.2534, 0.0933], ["Si", 0.4941, 0.509, 0.0909], ["Ge", 0.7452, 0.7535, 0.0876], ["Si", 0.1264, 0.3866, 0.0362], ["Ge", 0.3818, 0.1502, 0.0466], ["Si", 0.1193, 0.8792, 0.0461], ["Ge", 0.3976, 0.6468, 0.0391], ["Si", 0.6255, 0.3848, 0.0523], ["Ge", 0.8839, 0.138, 0.0473], ["Si", 0.6099, 0.8727, 0.0401], ["Ge", 0.8844, 0.6316, 0.0412], ["Si", 0.02, 0.2334, 0.9959], ["Ge", 0.2336, 0.0329, 0.0075], ["Si", 0.0227, 0.7454, 0.9962], ["Ge", 0.2491, 0.5404, 0.9864], ["Si", 0.5316, 0.2577, 0.0031], ["Ge", 0.7261, 0.0394, 0.0065], ["Si", 0.5635, 0.7442, 0.9743], ["Ge", 0.731, 0.513, 0.0012], ["Zr", 0.1042, 0.3331, 0.8226], ["O", 0.0982, 0.0063, 0.4894], ["Zr", 0.8952, 0.8569, 0.8222], ["O", 0.9522, 0.2363, 0.86], ["Zr", 0.4505, 0.1253, 0.7518], ["O", 0.758, 0.4271, 0.9516], ["O", 0.5084, 0.345, 0.9618], ["O", 0.1062, 0.0849, 0.6233], ["O", 0.5123, 0.3096, 0.7639], ["O", 0.5093, 0.2371, 0.5614], ["O", 0.6133, 0.1442, 0.7151], ["Zr", 0.2055, 0.9575, 0.8229], ["O", 0.2667, 0.9844, 0.5661], ["Zr", 0.8097, 0.4181, 0.6422], ["O", 0.7608, 0.7925, 0.5992], ["O", 0.2499, 0.2123, 0.5183], ["O", 0.9908, 0.6478, 0.5781], ["O", 0.3792, 0.8914, 0.8556], ["Zr", 0.1012, 0.0451, 0.5562], ["O", 0.1777, 0.1516, 0.816], ["O", 0.9517, 0.8037, 0.9547], ["Zr", 0.5526, 0.5061, 0.6478], ["O", 0.2296, 0.6016, 0.8455], ["O", 0.682, 0.5038, 0.5977], ["Zr", 0.8103, 0.6478, 0.7256], ["O", 0.4549, 0.4451, 0.5908], ["La", 0.9676, 0.1182, 0.7508], ["O", 0.1707, 0.7988, 0.9008], ["O", 0.5467, 0.5488, 0.8753], ["O", 0.8089, 0.9778, 0.783], ["O", 0.388, 0.7518, 0.72], ["O", 0.6185, 0.1485, 0.9878], ["O", 0.2182, 0.0399, 0.8863], ["O", 0.6498, 0.7575, 0.7247], ["O", 0.967, 0.2661, 0.9466], ["O", 0.5241, 0.9666, 0.587], ["O", 0.7599, 0.2927, 0.5885], ["O", 0.9875, 0.1779, 0.5374], ["O", 0.6699, 0.9976, 0.8621], ["Zr", 0.3342, 0.2948, 0.571], ["O", 0.3364, 0.2133, 0.6274], ["O", 0.3732, 0.0359, 0.6921], ["O", 0.2097, 0.43, 0.5737], ["O", 0.7114, 0.5607, 0.6765], ["Zr", 0.8143, 0.8818, 0.9229], ["O", 0.1277, 0.0154, 0.7086], ["O", 0.4202, 0.5423, 0.7952], ["O", 0.6125, 0.6049, 0.977], ["O", 0.67, 0.5469, 0.7693], ["Zr", 0.355, 0.4076, 0.7535], ["O", 0.1993, 0.7953, 0.7768], ["O", 0.0395, 0.9561, 0.8005], ["O", 0.4837, 0.7494, 0.5615], ["Zr", 0.5893, 0.8144, 0.6151], ["O", 0.32, 0.995, 0.7749], ["O", 0.7689, 0.4842, 0.8657], ["O", 0.5473, 0.4953, 0.5042], ["O", 0.1352, 0.6098, 0.4735], ["Zr", 0.5218, 0.6631, 0.7551], ["O", 0.1362, 0.6652, 0.9757], ["O", 0.2945, 0.7742, 0.5036], ["O", 0.4321, 0.5165, 0.705], ["O", 0.0846, 0.2704, 0.6905], ["Zr", 0.0898, 0.5291, 0.6128], ["Zr", 0.3233, 0.8645, 0.9177], ["La", 0.5462, 0.1269, 0.6374], ["La", 0.995, 0.9123, 0.6557], ["O", 0.7076, 0.2595, 0.8855], ["O", 0.2964, 0.353, 0.8211], ["O", 0.633, 0.1244, 0.4647], ["Zr", 0.9011, 0.4086, 0.9022], ["O", 0.9626, 0.3973, 0.5992], ["O", 0.9503, 0.5299, 0.665], ["Zr", 0.2731, 0.8955, 0.7215], ["O", 0.1824, 0.7899, 0.677], ["O", 0.4807, 0.6772, 0.6424], ["O", 0.4412, 0.7507, 0.9449], ["O", 0.6248, 0.3417, 0.6666], ["O", 0.7866, 0.7687, 0.8693], ["O", 0.8137, 0.7193, 0.7898], ["O", 0.2417, 0.6501, 0.6064], ["O", 0.3697, 0.381, 0.4744], ["Zr", 0.8822, 0.768, 0.554], ["Zr", 0.3009, 0.6527, 0.6686], ["O", 0.7445, 0.3181, 0.5036], ["O", 0.021, 0.7188, 0.8405], ["Zr", 0.6102, 0.3968, 0.9092], ["Zr", 0.402, 0.9023, 0.5409], ["Zr", 0.3765, 0.4999, 0.8598], ["O", 0.1129, 0.1233, 0.9754], ["O", 0.5628, 0.7482, 0.8132], ["Zr", 0.904, 0.3221, 0.5435], ["O", 0.4656, 0.9696, 0.4872], ["O", 0.8564, 0.0399, 0.694], ["Zr", 0.329, 0.2028, 0.8605], ["O", 0.6228, 0.938, 0.6631], ["O", 0.768, 0.7055, 0.5071], ["O", 0.324, 0.9856, 0.9638], ["O", 0.3132, 0.2432, 0.7275], ["O", 0.6633, 0.8181, 0.9464], ["O", 0.2628, 0.5296, 0.9254], ["O", 0.56, 0.9669, 0.7631], ["Zr", 0.0606, 0.1374, 0.9035], ["O", 0.842, 0.3546, 0.706], ["O", 0.1816, 0.5132, 0.6748], ["O", 0.9806, 0.5914, 0.7502], ["Zr", 0.7188, 0.9363, 0.7208], ["Zr", 0.6817, 0.3027, 0.737], ["Zr", 0.5375, 0.9338, 0.8262], ["Zr", 0.6187, 0.3773, 0.5539], ["Zr", 0.0355, 0.432, 0.7167], ["O", 0.9859, 0.9115, 0.5723], ["Zr", 0.7041, 0.6297, 0.8348], ["O", 0.9997, 0.3198, 0.7715], ["O", 0.8627, 0.8068, 0.703], ["O", 0.1721, 0.2718, 0.8909], ["Zr", 0.7812, 0.1392, 0.8475], ["O", 0.9137, 0.0003, 0.876], ["O", 0.1775, 0.4714, 0.7647], ["La", 0.349, 0.596, 0.5455], ["O", 0.9717, 0.4431, 0.4988], ["O", 0.4433, 0.3342, 0.882], ["O", 0.0344, 0.4726, 0.8555], ["O", 0.9001, 0.8732, 0.4768], ["Zr", 0.1177, 0.6436, 0.7934], ["O", 0.455, 0.1171, 0.8233], ["O", 0.8065, 0.0327, 0.9561], ["O", 0.7629, 0.2176, 0.7878], ["Zr", 0.1078, 0.6259, 0.899], ["O", 0.9726, 0.5445, 0.9313], ["Zr", 0.2099, 0.1542, 0.6729]]}, "structure_after_r2scan": {"lattice_angstrom": [[11.106, 0.0, 0.0], [0.0, 11.106, 0.0], [0.0, 0.0, 30.534]], "sites_fractional": [["Si", 0.9927, 0.9627, 0.4549], ["Ge", 0.2645, 0.2576, 0.4601], ["Si", 0.0283, 0.5062, 0.4578], ["Ge", 0.2255, 0.7275, 0.4527], ["Si", 0.532, 0.0204, 0.4483], ["Ge", 0.7248, 0.2362, 0.4514], ["Si", 0.4803, 0.463, 0.4577], ["Ge", 0.7786, 0.7634, 0.4533], ["Si", 0.1255, 0.3678, 0.4118], ["Ge", 0.3797, 0.1248, 0.4099], ["Si", 0.1159, 0.8637, 0.4054], ["Ge", 0.3869, 0.6212, 0.4137], ["Si", 0.6128, 0.371, 0.4071], ["Ge", 0.8875, 0.122, 0.415], ["Si", 0.6325, 0.8733, 0.4083], ["Ge", 0.8884, 0.6158, 0.4111], ["Si", 0.003, 0.2481, 0.3655], ["Ge", 0.2465, 0.9988, 0.3648], ["Si", 0.9981, 0.7416, 0.3613], ["Ge", 0.2506, 0.4987, 0.366], ["Si", 0.4972, 0.2471, 0.3617], ["Ge", 0.7544, 0.0044, 0.3645], ["Si", 0.5044, 0.7487, 0.3651], ["Ge", 0.7466, 0.5, 0.3652], ["Si", 0.1223, 0.125, 0.3183], ["Ge", 0.3778, 0.375, 0.3183], ["Si", 0.1223, 0.625, 0.3183], ["Ge", 0.3778, 0.875, 0.3183], ["Si", 0.6223, 0.125, 0.3183], ["Ge", 0.8778, 0.375, 0.3183], ["Si", 0.6223, 0.625, 0.3183], ["Ge", 0.8778, 0.875, 0.3183], ["Si", 0.0027, 0.0, 0.2728], ["Ge", 0.2472, 0.25, 0.2728], ["Si", 0.0027, 0.5, 0.2728], ["Ge", 0.2472, 0.75, 0.2728], ["Si", 0.5027, 0.0, 0.2728], ["Ge", 0.7472, 0.25, 0.2728], ["Si", 0.5027, 0.5, 0.2728], ["Ge", 0.7472, 0.75, 0.2728], ["Si", 0.1223, 0.375, 0.2273], ["Ge", 0.3778, 0.125, 0.2273], ["Si", 0.1223, 0.875, 0.2273], ["Ge", 0.3778, 0.625, 0.2273], ["Si", 0.6223, 0.375, 0.2273], ["Ge", 0.8778, 0.125, 0.2273], ["Si", 0.6223, 0.875, 0.2273], ["Ge", 0.8778, 0.625, 0.2273], ["Si", 0.0027, 0.25, 0.1819], ["Ge", 0.2472, 0.0, 0.1819], ["Si", 0.0027, 0.75, 0.1819], ["Ge", 0.2472, 0.5, 0.1819], ["Si", 0.5027, 0.25, 0.1819], ["Ge", 0.7472, 0.0, 0.1819], ["Si", 0.5027, 0.75, 0.1819], ["Ge", 0.7472, 0.5, 0.1819], ["Si", 0.1223, 0.125, 0.1364], ["Ge", 0.3778, 0.375, 0.1364], ["Si", 0.1223, 0.625, 0.1364], ["Ge", 0.3778, 0.875, 0.1364], ["Si", 0.6223, 0.125, 0.1364], ["Ge", 0.8778, 0.375, 0.1364], ["Si", 0.6223, 0.625, 0.1364], ["Ge", 0.8778, 0.875, 0.1364], ["Si", 0.0002, 0.0023, 0.0916], ["Ge", 0.2401, 0.2615, 0.0903], ["Si", 0.0007, 0.4994, 0.0878], ["Ge", 0.2483, 0.7471, 0.0889], ["Si", 0.4969, 0.002, 0.0895], ["Ge", 0.7491, 0.2533, 0.0942], ["Si", 0.492, 0.5094, 0.0913], ["Ge", 0.7435, 0.7534, 0.0888], ["Si", 0.1231, 0.3821, 0.037], ["Ge", 0.3783, 0.1459, 0.0469], ["Si", 0.1164, 0.876, 0.0459], ["Ge", 0.3945, 0.6459, 0.0384], ["Si", 0.621, 0.3806, 0.0538], ["Ge", 0.882, 0.1367, 0.0484], ["Si", 0.612, 0.8743, 0.0416], ["Ge", 0.8768, 0.6274, 0.0423], ["Si", 0.0155, 0.2309, 0.9975], ["Ge", 0.2309, 0.0293, 0.0076], ["Si", 0.0169, 0.7377, 0.9987], ["Ge", 0.2442, 0.5327, 0.9896], ["Si", 0.5297, 0.2517, 0.0051], ["Ge", 0.7284, 0.0354, 0.0076], ["Si", 0.5572, 0.7429, 0.9802], ["Ge", 0.7228, 0.5079, 0.0028], ["Zr", 0.0914, 0.3226, 0.8225], ["O", 0.09, 0.9973, 0.491], ["Zr", 0.8807, 0.8501, 0.8222], ["O", 0.9395, 0.229, 0.8619], ["Zr", 0.4319, 0.111, 0.7514], ["O", 0.7469, 0.4241, 0.9527], ["O", 0.5025, 0.3375, 0.9637], ["O", 0.09, 0.0714, 0.6244], ["O", 0.498, 0.2945, 0.7627], ["O", 0.4972, 0.2285, 0.5628], ["O", 0.598, 0.1241, 0.7148], ["Zr", 0.1888, 0.9534, 0.8227], ["O", 0.2622, 0.995, 0.5663], ["Zr", 0.7948, 0.4046, 0.6425], ["O", 0.7494, 0.7859, 0.598], ["O", 0.2444, 0.2137, 0.5159], ["O", 0.9764, 0.6442, 0.5813], ["O", 0.3623, 0.8824, 0.8557], ["Zr", 0.0893, 0.0361, 0.5568], ["O", 0.1666, 0.1428, 0.8162], ["O", 0.9477, 0.7918, 0.956], ["Zr", 0.536, 0.491, 0.6487], ["O", 0.2182, 0.5937, 0.8474], ["O", 0.6666, 0.494, 0.5996], ["Zr", 0.7954, 0.6348, 0.7269], ["O", 0.4395, 0.4356, 0.5908], ["La", 0.9497, 0.1078, 0.749], ["O", 0.1659, 0.7842, 0.9095], ["O", 0.533, 0.5404, 0.8768], ["O", 0.7906, 0.9641, 0.7821], ["O", 0.3703, 0.7392, 0.7212], ["O", 0.6178, 0.1433, 0.9903], ["O", 0.1975, 0.0273, 0.8868], ["O", 0.6364, 0.7456, 0.7271], ["O", 0.9578, 0.2615, 0.9489], ["O", 0.5135, 0.9537, 0.5859], ["O", 0.7494, 0.286, 0.5881], ["O", 0.9815, 0.1736, 0.54], ["O", 0.6499, 0.9976, 0.8617], ["Zr", 0.3201, 0.2865, 0.5712], ["O", 0.3196, 0.206, 0.6283], ["O", 0.3539, 0.0234, 0.6919], ["O", 0.1936, 0.42, 0.5747], ["O", 0.6936, 0.5398, 0.6802], ["Zr", 0.8097, 0.8695, 0.9247], ["O", 0.1093, 0.0012, 0.7087], ["O", 0.4069, 0.5289, 0.7956], ["O", 0.6017, 0.6008, 0.982], ["O", 0.6554, 0.5418, 0.7724], ["Zr", 0.3402, 0.3941, 0.754], ["O", 0.1762, 0.7829, 0.7767], ["O", 0.0227, 0.951, 0.8004], ["O", 0.4609, 0.7392, 0.5627], ["Zr", 0.5758, 0.7997, 0.6135], ["O", 0.3039, 0.9814, 0.7744], ["O", 0.7576, 0.4824, 0.8681], ["O", 0.5399, 0.4897, 0.5056], ["O", 0.1309, 0.6039, 0.4751], ["Zr", 0.5054, 0.6522, 0.7561], ["O", 0.1259, 0.6504, 0.9805], ["O", 0.2754, 0.7724, 0.5058], ["O", 0.4144, 0.5031, 0.7053], ["O", 0.0716, 0.2577, 0.6917], ["Zr", 0.0752, 0.521, 0.6138], ["Zr", 0.3156, 0.8627, 0.9191], ["La", 0.5236, 0.1104, 0.6367], ["La", 0.977, 0.8971, 0.6548], ["O", 0.7003, 0.2553, 0.8869], ["O", 0.2846, 0.3427, 0.8226], ["O", 0.6267, 0.1171, 0.4685], ["Zr", 0.8898, 0.4011, 0.9026], ["O", 0.9471, 0.3926, 0.5993], ["O", 0.9333, 0.5169, 0.6673], ["Zr", 0.2519, 0.8802, 0.722], ["O", 0.1664, 0.7762, 0.6763], ["O", 0.4713, 0.6647, 0.6445], ["O", 0.4397, 0.7602, 0.9484], ["O", 0.6058, 0.3238, 0.666], ["O", 0.7677, 0.7681, 0.8692], ["O", 0.8063, 0.7076, 0.7912], ["O", 0.2298, 0.6375, 0.6068], ["O", 0.3603, 0.3874, 0.4747], ["Zr", 0.8711, 0.7616, 0.5529], ["Zr", 0.2878, 0.64, 0.6688], ["O", 0.7359, 0.3116, 0.5041], ["O", 0.012, 0.7164, 0.8442], ["Zr", 0.5993, 0.39, 0.9105], ["Zr", 0.3868, 0.896, 0.5401], ["Zr", 0.3643, 0.4903, 0.8606], ["O", 0.1063, 0.1197, 0.9777], ["O", 0.5458, 0.7381, 0.8141], ["Zr", 0.8955, 0.318, 0.5425], ["O", 0.4625, 0.9556, 0.4875], ["O", 0.8382, 0.0258, 0.6933], ["Zr", 0.3166, 0.1942, 0.8621], ["O", 0.6037, 0.9195, 0.6628], ["O", 0.7565, 0.7025, 0.5059], ["O", 0.3193, 0.9944, 0.9618], ["O", 0.2957, 0.2293, 0.7293], ["O", 0.6671, 0.8058, 0.9522], ["O", 0.2547, 0.521, 0.9283], ["O", 0.5411, 0.953, 0.7632], ["Zr", 0.0449, 0.1284, 0.9055], ["O", 0.8274, 0.332, 0.7049], ["O", 0.1653, 0.5035, 0.676], ["O", 0.964, 0.5745, 0.7528], ["Zr", 0.7, 0.9237, 0.7201], ["Zr", 0.6657, 0.2826, 0.7348], ["Zr", 0.5209, 0.9242, 0.8263], ["Zr", 0.6068, 0.3679, 0.5542], ["Zr", 0.0207, 0.4185, 0.7177], ["O", 0.9742, 0.9029, 0.5729], ["Zr", 0.6899, 0.6228, 0.8354], ["O", 0.9832, 0.307, 0.7725], ["O", 0.8466, 0.7917, 0.7024], ["O", 0.1583, 0.2599, 0.8912], ["Zr", 0.7668, 0.1322, 0.848], ["O", 0.8985, 0.993, 0.8762], ["O", 0.1625, 0.4571, 0.7666], ["La", 0.331, 0.5852, 0.5433], ["O", 0.9665, 0.4401, 0.4991], ["O", 0.4316, 0.3244, 0.8836], ["O", 0.0232, 0.4644, 0.8553], ["O", 0.8917, 0.8709, 0.4772], ["Zr", 0.0987, 0.6307, 0.7963], ["O", 0.4353, 0.106, 0.823], ["O", 0.8053, 0.0235, 0.9567], ["O", 0.7473, 0.2056, 0.7877], ["Zr", 0.1006, 0.6166, 0.9021], ["O", 0.9665, 0.5316, 0.9332], ["Zr", 0.1945, 0.14, 0.6728]]}, "definitions": "The barrier for holes is the channel's valence edge less the insulator's, and that for electrons is the insulator's conduction edge less the channel's. By our own rule, the glass's valence edge passes over one filled level for every 20 anions, which in oxides usually puts it 0.2 to 0.7 eV under the highest, and with nitrogen can put it further. Its conduction edge passes over up to as many empty levels that are spread over fewer than ten atoms.", "run_times": ["r²SCAN and HSE06 on the channel's crystal in our DFT code (8 atoms): 40 s on 16 vCPUs (AMD EPYC).", "melt, quench and vibrations of the glass with PET-MAD, 6 runs (103 atoms): 1,222 to 3,414 s each on 4 vCPUs (AMD EPYC, Intel Xeon).", "r²SCAN relaxation of the glass in our DFT code, 6 runs (103 atoms): 112 to 885 s each on 16 vCPUs (AMD EPYC, Intel Xeon).", "levels of the glass in our DFT code, once with HSE06 and twice with dielectric-dependent PBE0, 6 runs (103 atoms): 249 to 346 s each on 16 vCPUs (AMD EPYC, Intel Xeon).", "melt and quench of the insulator on the channel with PET-MAD, 10 runs (219 atoms): 599 to 1,039 s each on 16 vCPUs (AMD EPYC, Intel Xeon).", "r²SCAN relaxation of the stack in our DFT code, 10 runs (219 atoms): 155 to 654 s each on 16 vCPUs (Intel Xeon)."]}